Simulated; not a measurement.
{"formula": "C20H12ClFO2S", "space_group": "P-1", "property": "electric field gradients and quadrupole couplings", "method": {"name": "r²SCAN+rVV10", "program": "dft", "known_error": "In our tests on 74 crystals, 83 quadrupole couplings of various elements lay typically 10% from the measured ones, and within 25% four times in five, though small ones can be far off."}, "notes": ["The gradients are for atoms at rest. Vzz is the tensor's principal value of largest size. A coupling is the size of eQVzz/h, for the isotope's tabulated quadrupole moment Q (Stone, IAEA, INDC(NDS)-0833, 2021). A site's number counts its element's sites in the structure's order.", "Our tests had no ²H. Where water or a CH₃, NH₃ or NH₄ group turns, a measured coupling is an average, and can be far smaller.", "The remaining notes are on the crystal's structure and ground state.", "In a crystal of molecules, the gap in r²SCAN+rVV10 was typically 35 to 45% narrower than by G₀W₀ in our tests."], "caution": "Some of these results are doubtful; see the notes after them.", "structure": {"cell": {"a": 8.248, "b": 9.231, "c": 11.003, "alpha": 73.64, "beta": 84.69, "gamma": 72.71}, "sites": [["C", "2i", 0.0089, 0.4302, 0.2852], ["C", "2i", 0.0167, 0.9779, 0.1939], ["C", "2i", 0.0298, 0.9392, 0.715], ["C", "2i", 0.1097, 0.0509, 0.8632], ["C", "2i", 0.1116, 0.2914, 0.2647], ["C", "2i", 0.1154, 0.5287, 0.6191], ["C", "2i", 0.1244, 0.6347, 0.5008], ["C", "2i", 0.1459, 0.4954, 0.1053], ["C", "2i", 0.2009, 0.3307, 0.1473], ["C", "2i", 0.1984, 0.8867, 0.6781], ["C", "2i", 0.2048, 0.5825, 0.9959], ["C", "2i", 0.2299, 0.3776, 0.6452], ["C", "2i", 0.245, 0.591, 0.4117], ["C", "2i", 0.2787, 0.9975, 0.8285], ["C", "2i", 0.32, 0.2465, 0.0749], ["C", "2i", 0.3235, 0.916, 0.7359], ["C", "2i", 0.3262, 0.4985, 0.9258], ["C", "2i", 0.3557, 0.4404, 0.4418], ["C", "2i", 0.3513, 0.3318, 0.5571], ["C", "2i", 0.3809, 0.334, 0.9663], ["H", "2i", 0.0349, 0.7511, 0.4762], ["H", "2i", 0.0764, 0.1165, 0.9339], ["H", "2i", 0.1495, 0.9372, 0.1688], ["H", "2i", 0.161, 0.7099, 0.9662], ["H", "2i", 0.224, 0.2951, 0.736], ["H", "2i", 0.2532, 0.6714, 0.32], ["H", "2i", 0.2323, 0.8238, 0.6055], ["H", "2i", 0.3757, 0.0226, 0.8722], ["H", "2i", 0.3644, 0.1195, 0.1039], ["H", "2i", 0.3797, 0.5596, 0.8403], ["H", "2i", 0.4426, 0.216, 0.5781], ["H", "2i", 0.4553, 0.878, 0.7076], ["O", "2i", 0.0287, 0.5549, 0.1876], ["O", "2i", 0.2989, -0.0034, 0.3284], ["S", "2i", 0.1318, 0.0974, 0.3613], ["Cl", "2i", 0.4639, 0.7653, 0.1236], ["F", "2i", 0.4733, 0.3979, 0.355]], "relaxed_in": "r²SCAN+rVV10", "starting_structure": "a measured one from the Crystallography Open Database"}, "values": {"sites": {"C1": {"Vzz_1e21_V_per_m2": -3.32, "asymmetry": 0.64}, "C2": {"Vzz_1e21_V_per_m2": 2.82, "asymmetry": 0.13}, "C3": {"Vzz_1e21_V_per_m2": -2.33, "asymmetry": 0.38}, "C4": {"Vzz_1e21_V_per_m2": 2.99, "asymmetry": 0.14}, "C5": {"Vzz_1e21_V_per_m2": 1.06, "asymmetry": 0.53}, "C6": {"Vzz_1e21_V_per_m2": 1.72, "asymmetry": 0.95}, "C7": {"Vzz_1e21_V_per_m2": 2.84, "asymmetry": 0.11}, "C8": {"Vzz_1e21_V_per_m2": -3.4, "asymmetry": 0.7}, "C9": {"Vzz_1e21_V_per_m2": 1.89, "asymmetry": 0.62}, "C10": {"Vzz_1e21_V_per_m2": 2.85, "asymmetry": 0.18}, "C11": {"Vzz_1e21_V_per_m2": 2.29, "asymmetry": 0.2}, "C12": {"Vzz_1e21_V_per_m2": 3.17, "asymmetry": 0.18}, "C13": {"Vzz_1e21_V_per_m2": 2.37, "asymmetry": 0.21}, "C14": {"Vzz_1e21_V_per_m2": 3.25, "asymmetry": 0.03}, "C15": {"Vzz_1e21_V_per_m2": 2.06, "asymmetry": 0.32}, "C16": {"Vzz_1e21_V_per_m2": 3.27, "asymmetry": 0.07}, "C17": {"Vzz_1e21_V_per_m2": 2.35, "asymmetry": 0.32}, "C18": {"Vzz_1e21_V_per_m2": -4.59, "asymmetry": 0.74}, "C19": {"Vzz_1e21_V_per_m2": 2.52, "asymmetry": 0.21}, "C20": {"Vzz_1e21_V_per_m2": -3.36, "asymmetry": 0.92}, "H1": {"Vzz_1e21_V_per_m2": 2.83, "asymmetry": 0.07, "isotope": "2H", "quadrupole_coupling_size_MHz": 0.195, "highest_NQR_line_MHz": 0.15}, "H2": {"Vzz_1e21_V_per_m2": 2.89, "asymmetry": 0.06, "isotope": "2H", "quadrupole_coupling_size_MHz": 0.2, "highest_NQR_line_MHz": 0.153}, "H3": {"Vzz_1e21_V_per_m2": 2.87, "asymmetry": 0.04, "isotope": "2H", "quadrupole_coupling_size_MHz": 0.199, "highest_NQR_line_MHz": 0.151}, "H4": {"Vzz_1e21_V_per_m2": 2.88, "asymmetry": 0.07, "isotope": "2H", "quadrupole_coupling_size_MHz": 0.199, "highest_NQR_line_MHz": 0.153}, "H5": {"Vzz_1e21_V_per_m2": 2.9, "asymmetry": 0.06, "isotope": "2H", "quadrupole_coupling_size_MHz": 0.201, "highest_NQR_line_MHz": 0.154}, "H6": {"Vzz_1e21_V_per_m2": 2.92, "asymmetry": 0.07, "isotope": "2H", "quadrupole_coupling_size_MHz": 0.202, "highest_NQR_line_MHz": 0.155}, "H7": {"Vzz_1e21_V_per_m2": 2.83, "asymmetry": 0.07, "isotope": "2H", "quadrupole_coupling_size_MHz": 0.195, "highest_NQR_line_MHz": 0.15}, "H8": {"Vzz_1e21_V_per_m2": 2.89, "asymmetry": 0.06, "isotope": "2H", "quadrupole_coupling_size_MHz": 0.2, "highest_NQR_line_MHz": 0.153}, "H9": {"Vzz_1e21_V_per_m2": 2.9, "asymmetry": 0.06, "isotope": "2H", "quadrupole_coupling_size_MHz": 0.201, "highest_NQR_line_MHz": 0.153}, "H10": {"Vzz_1e21_V_per_m2": 2.88, "asymmetry": 0.07, "isotope": "2H", "quadrupole_coupling_size_MHz": 0.199, "highest_NQR_line_MHz": 0.153}, "H11": {"Vzz_1e21_V_per_m2": 2.77, "asymmetry": 0.07, "isotope": "2H", "quadrupole_coupling_size_MHz": 0.191, "highest_NQR_line_MHz": 0.147}, "H12": {"Vzz_1e21_V_per_m2": 2.84, "asymmetry": 0.06, "isotope": "2H", "quadrupole_coupling_size_MHz": 0.196, "highest_NQR_line_MHz": 0.15}, "O1": {"Vzz_1e21_V_per_m2": 14.7, "asymmetry": 0.33, "isotope": "17O", "quadrupole_coupling_size_MHz": 9.07, "highest_NQR_line_MHz": 2.67}, "O2": {"Vzz_1e21_V_per_m2": 16.5, "asymmetry": 0.27, "isotope": "17O", "quadrupole_coupling_size_MHz": 10.2, "highest_NQR_line_MHz": 3.02}, "S": {"Vzz_1e21_V_per_m2": -19.7, "asymmetry": 0.19, "isotope": "33S", "quadrupole_coupling_size_MHz": 33.0, "highest_NQR_line_MHz": 16.6}, "Cl": {"Vzz_1e21_V_per_m2": 34.9, "asymmetry": 0.09, "Vzz_axis": "towards a neighbouring C", "isotope": "35Cl", "quadrupole_coupling_size_MHz": 68.9, "highest_NQR_line_MHz": 34.5}, "F": {"Vzz_1e21_V_per_m2": 27.1, "asymmetry": 0.2}}}, "ground_state": {"method": "r²SCAN+rVV10", "program": "dft", "energy_above_hull_meV_per_atom": 268, "magnetic_order": "none"}, "notes_on_the_results": {"notes": ["By Löwdin's projections, Cl's p orbital along the axis of Vzz holds 1.28 electrons, and the two across it 1.94 each on average. These counts move charge from anions to cations, so they compare only between sites with like neighbours, and to about 0.03 electron. In our tests such counts followed large changes of a gradient, but not always those of about 10%.", "Where the asymmetry is near 1, Vzz's sign and axis say little.", "The remaining notes are on the crystal's structure and ground state.", "Its volume ends 5% smaller than in the measured structure from which it began. The calculation leaves out thermal and zero-point expansion."]}, "run_times": {"this_property": ["r²SCAN+rVV10 single point with electric field gradients (74 atoms, 60 k-points): 68 s on 16 vCPUs (Intel Xeon).", "r²SCAN+rVV10 single point (74 atoms, 60 k-points): 2.2 min on 16 vCPUs (Intel Xeon).", "Together these used 53 vCPU-minutes."]}}